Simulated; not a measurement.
{"formula": "AuAlS2", "space_group": "P6_3/mmc", "property": "Seebeck coefficient against doping and temperature", "of": {"carriers": "electrons"}, "method": {"name": "Boltzmann equation at a constant relaxation time, on r²SCAN's bands with spin–orbit coupling", "program": "The DFT code and BoltzTraP2 26.3.1", "known_error": "In our only tests with gaps over 1 eV in r²SCAN, on three oxides and TiCoSb, whose gaps reach 2.2 eV, it fell short of all 14 measured coefficients, typically by a third. Our checks add no k-points between the lines that a note describes, so a value can occasionally be off by several times what they show, above all where many bands cross near an edge, as in a supercell."}, "notes": ["Each mass is that of one parabolic band with as many electrons and the same conductivity or Seebeck coefficient.", "The values without an axis are for grains of all orientations side by side.", "While one sign of carrier conducts, the coefficient depends on how the relaxation time changes with energy, and not on its length. The second set of values has scattering in proportion to the density of states, which in doped crystals missed measurements by more, nearly always falling short, and sometimes had the wrong sign.", "The highest power factor is sought among the dopings of 10¹⁷ to 10²¹ per cm³ that give the coefficient the carriers' own sign, and leave the Fermi level within 0.5 eV of the gap.", "Doping only moves the Fermi level in the static crystal's bands, which is crude at 10²¹ per cm³. Phonon drag and polarons are left out, and whether the crystal can be so doped or so heated isn't calculated.", "The remaining notes are on the crystal's structure and ground state.", "The gap in r²SCAN is typically 20 to 30% too narrow, by our tests."], "structure": {"cell": {"a": 3.541, "c": 14.285}, "sites": [["Au", "2c", "1/3", "2/3", 0.25], ["Al", "2a", 0, 0, 0], ["S", "4f", "1/3", "2/3", 0.089]], "relaxed_in": "r²SCAN", "starting_structure": "a calculated one, made by putting other elements into a structure from the Materials Project or the Crystallography Open Database and relaxing it with the learned potential PET-OMat"}, "values": {"net_doping_per_cm3": [1e+18, 1e+19, 1e+20, 1e+21], "seebeck_coefficient_microvolt_per_K": {"300 K": [-438, -245, -88, -21], "600 K": [-529, -333, -152, -45], "900 K": [-584, -386, -198, -69]}, "seebeck_coefficient_with_scattering_by_density_of_states_microvolt_per_K": {"300 K": [-392, -202, -59, -2], "600 K": [-481, -285, -111, -10], "900 K": [-532, -335, -150, -20]}, "seebeck_coefficient_by_axis_microvolt_per_K": {"a": {"300 K": [-439, -245, -87, -21], "600 K": [-530, -333, -152, -44], "900 K": [-584, -386, -198, -66]}, "c": {"300 K": [-437, -244, -88, -20], "600 K": [-528, -332, -151, -47], "900 K": [-583, -386, -198, -73]}}, "conductivity_over_relaxation_time_1e18_per_ohm_m_s": {"300 K": [0.089, 0.89, 8.5, 71], "600 K": [0.086, 0.86, 8.4, 70], "900 K": [0.083, 0.83, 8.1, 69]}, "conductivity_over_relaxation_time_by_axis_1e18_per_ohm_m_s": {"a": {"300 K": [0.083, 0.83, 8.0, 66], "600 K": [0.081, 0.8, 7.9, 66], "900 K": [0.078, 0.78, 7.6, 64]}, "c": {"300 K": [0.1, 1.0, 9.6, 80], "600 K": [0.096, 0.96, 9.3, 79], "900 K": [0.093, 0.93, 9.0, 78]}}, "undoped_seebeck_coefficient_microvolt_per_K": {"900 K": -573}, "undoped_seebeck_coefficient_with_scattering_by_density_of_states_microvolt_per_K": {"900 K": -1045}, "undoped_seebeck_coefficient_by_axis_microvolt_per_K": {"a": {"900 K": -626}, "c": {"900 K": -489}}, "undoped_conductivity_over_relaxation_time_1e18_per_ohm_m_s": {"900 K": 0.00015}, "undoped_conductivity_over_relaxation_time_by_axis_1e18_per_ohm_m_s": {"a": {"900 K": 0.00013}, "c": {"900 K": 0.00017}}, "undoped_carriers_of_each_sign_per_cm3": {"900 K": 1400000000000000.0}, "fermi_level_above_the_conduction_band_bottom_eV": {"300 K": [-0.07, 0.0, 0.11, 0.49], "600 K": [-0.19, -0.06, 0.09, 0.48], "900 K": [-0.33, -0.15, 0.06, 0.47]}, "conductivity_mass_in_electron_masses": {"300 K": [0.32, 0.32, 0.33, 0.4], "600 K": [0.33, 0.33, 0.34, 0.4], "900 K": [0.34, 0.34, 0.35, 0.41]}, "seebeck_mass_in_electron_masses": {"300 K": [0.65, 0.65, 0.66, 0.69], "600 K": [0.66, 0.66, 0.67, 0.75], "900 K": [0.67, 0.67, 0.68, 0.78]}, "highest_power_factor_over_relaxation_time_1e10_W_per_m_K2_s": {"300 K": 7.0, "600 K": 19, "900 K": 35}, "doping_at_that_power_factor_per_cm3": {"300 K": 5e+19, "600 K": 1e+20, "900 K": 3e+20}, "seebeck_coefficient_at_that_power_factor_microvolt_per_K": {"300 K": -129, "600 K": -134, "900 K": -132}, "gap_of_these_bands_eV": 1.89}, "ground_state": {"method": "r²SCAN", "program": "dft", "energy_above_hull_meV_per_atom": 0, "magnetic_order": "none"}, "notes_on_the_results": {"notes": ["The bands have a gap of 1.89 eV, against a gap of 1.97 eV without spin–orbit coupling.", "The sums count the calculated bands' states within 1.2 eV of the band edges, with BoltzTraP2's limit on the Fermi function's argument (fd._FD_XMAX) set to 60. For the second set, our script finds the mean squared velocity at each energy in bins of 0.005 meV, on up to eight randomly shifted k-meshes.", "BoltzTraP2 interpolated the bands from 406 k-points that symmetry leaves distinct, and misses further points near the edges by about 1 meV. The crystal's lattice planes lie up to 14.3 Å apart, so each k-point near a band edge was put on a line of 12 across the zone, at right angles to those planes. As a check, the sums were repeated with lines of half as many, and with a Fourier series that is smoother from one line to the next, each time with other random shifts. That changes the given tables of Seebeck coefficients and conductivities by 3% or less, with a coefficient's size taken as at least 86 μV/K and at most 500.", "The undoped values hang on the gap, and the coefficient above all on the assumption that electrons and holes have the same relaxation time. At 900 K they hold only for a perfect crystal, since a real one's defects can outnumber so few carriers. At 300 and 600 K so few carriers cross the gap that they aren't given."]}, "run_times": {"this_property": ["r²SCAN+SOC single point with band energies, 3 runs (8 atoms, 98 k-points): from 8 s (bands at 32 k-points) to 18 s (bands at 126 k-points) on 16 vCPUs (Intel Xeon), summing to 37 s.", "r²SCAN+SOC single point with band energies (8 atoms, 98 k-points, bands at 246 k-points): 2.2 min on 4 vCPUs (Intel Xeon).", "BoltzTraP2, band interpolation and Boltzmann transport, 3 runs (8 atoms, 8 bands): from 18 s to 20 s (both of those: 406 irreducible k-points) on 4 vCPUs (AMD EPYC), summing to 57 s.", "Together these used 23 vCPU-minutes."]}}